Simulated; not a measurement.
{"molecule": "TiCpCl3", "what": "How trichloro(cyclopentadienyl)titanium ionises, takes up an electron and breaks into ions, in the gas", "formula": "C5H5Cl3Ti", "ligands": {"Cp": "cyclopentadienyl"}, "about": "Each species is calculated as one molecule in vacuum, in its lowest form found. Molecules are chosen to fill series, and some have never been made.", "series": ["The ions of MCpCl3, in the gas", "The ions of TiCl3X, in the gas", "The ions of TiCpX3, in the gas", "The ions of TiCp₄₋ₙClₙ, in the gas", "The ions of TiCpClₙ, in the gas", "Ions by the loss of Cp from MCpCl3, in the gas", "Ions by the loss of X from TiCl3X, in the gas", "Ions by the loss of Cp from TiCpX3, in the gas", "Ions by the loss of Cp from TiCpClₙ, in the gas", "Ions by the loss of Cl from MCpCl3, in the gas", "Ions by the loss of Cl from TiCl3X, in the gas", "Ions by the loss of X from TiCpX3, in the gas", "Ions by the loss of Cl from TiCp₄₋ₙClₙ, in the gas", "Ions by the loss of Cl from TiCpClₙ, in the gas"], "method": {"program": "PySCF 2.15.1, with density fitting. Our own code converges most of its orbitals, by direct minimisation, moves the atoms, and does some of its sums in a faster order.", "structures": "Relaxed in ωB97X-D3(BJ) and def2-TZVP (def2-SVP on C and H past 12 atoms), with core potentials beyond Kr, and with diffuse s and p functions for an anion. Differences of its forces gave the harmonic vibrations. Hirshfeld's charges and spins rest on spherical, spin-restricted Hartree–Fock atoms in their ground configurations, with fractional fillings.", "search": "A neutral's shapes, conformers and spins were searched with the learned potential OrbMol-v2, and then with DFT. Each ion was relaxed in its likely spins, first in def2-SVP, from the neutral's structure, from forms that the potential proposed and, with up to 8 atoms, from stretched and bent ones. It's the lowest form that any start reached, even if its bonds changed. Other isomers weren't searched for, and may lie lower.", "energies": "Differences of single points on those structures, with all electrons and scalar relativity (X2C), in x2c-TZVPPall with diffuse s, p and d functions (on H, x2c-TZVPall with a diffuse s). Each electronic state is the lowest found in ωB97X-D3(BJ), and the other methods start from it. Open shells are unrestricted, and so is a singlet where that was found to lower it. The main method is ωB97M-V, whose VV10 term is added after convergence, and B2GP-PLYP is a double hybrid. Each species has the spin that is lowest in ωB97M-V, unless all three other functionals put another lower. PBE0, and r²SCAN more so, tend to spread a hole or an extra electron too widely, which makes such ions too stable. An anion counts only if it holds its electron, in ωB97M-V and at its own structure, since the energy of one that doesn't depends on the basis.", "shared_terms": "Every method's value includes the same spin–orbit shift, from two-component X2C with Boettger's screening, in a split-valence basis, with 30% exact and 70% non-collinear Slater exchange, whose spin part is scaled where a transition metal's spin would otherwise change. In tests that scaling itself lowered a state by up to 0.14 eV (2% of an ionisation energy), and which states had it isn't recorded. The shift can also miss much of a degenerate level's lowering, which matters most in small radicals of heavy metals. Adiabatic values and thresholds are for 0 K, with the same unscaled zero-point energies. Vertical ones have none. An affinity is positive where the anion lies below the neutral.", "neutrals_whose_search_was_refined_in_PBE0-D3(BJ)_in_dft": ["TiCpCl3", "TiCl3", "Cp", "TiCpCl2"]}, "checks_against_measurements": ["On 24 measured vertical ionisation energies of transition metals' compounds (d⁰ and d¹⁰ halides and oxides, metallocenes and two carbonyls), ωB97M-V is off by a mean of 0.22 eV (2.3%), which passes the limit of 5% that was set beforehand, as do its trends. It had no case like this one, so this counts as unchecked.", "On 23 measured adiabatic ionisation energies of transition metals' compounds (small oxides, carbonyls, Cp compounds and three monofluorides), ωB97M-V is off by a mean of 0.22 eV (2.9%), which passes the limit of 5% that was set beforehand, as do its trends. It had no case like this one, so this counts as unchecked.", "On 36 measured adiabatic electron affinities of transition metals' compounds (mostly oxides and carbonyls, with only two halides), ωB97M-V is off by a mean of 0.20 eV (9.8%), which passes the limit of 12% that was set beforehand, as do its trends. It had no case like this one, so this counts as unchecked.", "On 14 measured vertical detachment energies (two thirds of them of metal halides' closed-shell anions), ωB97M-V is off by a mean of 0.13 eV (2.7%), but that is too few to judge. It gave no value for 1 more. Its mean signed error is -2.0%, and its largest is 0.22 eV. Its differences between related molecules are 17% off, and 5 of the 5 that are clearly not zero have the right sign. The other methods' mean errors are PBE0-D3(BJ) 11.1% on 14, r²SCAN-D4 15.0% on 14, B2GP-PLYP-D3(BJ) 5.4% on 14, CCSD(T) 1.2% on 14.", "On 16 measured thresholds of dissociative ionisation (of halomethanes, three hydrides and three carbonyls), ωB97M-V is off by a mean of 0.25 eV (2.1%), which passes the limit of 3% that was set beforehand, as do its trends. It had no case like this one, so this counts as unchecked.", "Vertical affinities and the other thresholds have no check of their own."], "check_of_the_search": "120 of these molecules, of up to 25 atoms, were drawn at random and calculated again from other starts, with twice the search. Of 63 main-group ones, 59 kept their ionisation energies and adiabatic affinity within 0.05 eV (about 0.5% of an ionisation energy), and in 1 a value changed by over 0.2 eV or only one search found the ion. Of 57 with a transition metal, 54 kept their ionisation energies and adiabatic affinity within 0.05 eV (about 0.5% of an ionisation energy), and in none a value changed by over 0.2 eV or only one search found the ion.", "check_in_a_second_code": "Psi4 1.11 repeated ωB97M-V's single points for 56 small molecules drawn at random, from its own first guess and with no search for the electronic state. Of 99 adiabatic ionisation energies and affinities, 88 agree within 0.02 eV (about 0.2% of an ionisation energy, or 1% of an affinity), and 9 differ by over 0.1 eV. In 8 of those Psi4's total energies are the higher, as they would be if it stopped in a higher state. The median difference is 0.3 meV. ", "doubts": ["For 53 smaller compounds of Ti(IV), ωB97M-V's adiabatic affinities were a median 0.24 eV (14%) above CCSD(T)'s, its covalent bond energies 0.31 eV (8%) below, and its thresholds of attachment 0.37 eV (15%) below. The double hybrid's medians were within about 0.1 eV."], "ionisation": {"vertical_ionisation_energy": {"eV": {"ωB97M-V": 9.76, "PBE0-D3(BJ)": 9.52, "r²SCAN-D4": 9.32, "B2GP-PLYP-D3(BJ)": 9.69}, "agreement": "They agree on its sign, and span 0.44 eV (5% of ωB97M-V's).", "of_which_eV": {"spin–orbit": -0.01}}, "adiabatic_ionisation_energy": {"eV": {"ωB97M-V": 9.33, "PBE0-D3(BJ)": 9.18, "r²SCAN-D4": 9.04, "B2GP-PLYP-D3(BJ)": 9.31}, "agreement": "They agree on its sign, and span 0.29 eV (3% of ωB97M-V's).", "of_which_eV": {"zero-point": -0.07, "spin–orbit": 0.0}}, "the_ion's_relaxation_from_the_neutral's_structure_in_ωB97M-V_eV": -0.37, "the_orbital_that_is_emptied_in_ωB97M-V": {"percent_on": {"C 2p": 60, "Cl 3p": 30, "Ti 3d": 8}, "rms_radius_Å": 2.2, "without_that_electron_it_is_a": "doublet"}}, "attachment": {"vertical_electron_affinity": {"eV": {"ωB97M-V": 1.86, "PBE0-D3(BJ)": 1.66, "r²SCAN-D4": 1.38, "B2GP-PLYP-D3(BJ)": 1.38}, "agreement": "They agree on its sign, and span 0.48 eV (26% of ωB97M-V's).", "of_which_eV": {"spin–orbit": 0.0}}, "adiabatic_electron_affinity": {"eV": {"ωB97M-V": 2.41, "PBE0-D3(BJ)": 2.15, "r²SCAN-D4": 1.89, "B2GP-PLYP-D3(BJ)": 1.89}, "agreement": "They agree on its sign, and span 0.52 eV (22% of ωB97M-V's).", "of_which_eV": {"zero-point": 0.06, "spin–orbit": 0.0}}, "anion's_vertical_detachment_energy": {"eV": {"ωB97M-V": 2.73, "PBE0-D3(BJ)": 2.47, "r²SCAN-D4": 2.13, "B2GP-PLYP-D3(BJ)": 2.17}, "agreement": "They agree on its sign, and span 0.60 eV (22% of ωB97M-V's).", "of_which_eV": {"spin–orbit": 0.0}}, "the_ion's_relaxation_from_the_neutral's_structure_in_ωB97M-V_eV": -0.49, "the_extra_electron's_orbital_in_the_relaxed_anion_in_ωB97M-V": {"percent_on": {"Ti 3d": 73, "Cl 3p": 15, "C 2p": 4, "beyond the free atoms' filled and partly filled shells": 7}, "rms_radius_Å": 1.4, "without_that_electron_it_is_a": "singlet"}}, "breaking": {"a_threshold_is": "The least energy that an electron has to bring, for two parts at rest in their lowest forms. An ion can appear later than that, since no barrier or rate of breaking is calculated, and attachment happens only at the molecule's resonances, which aren't calculated either. A negative threshold means that the step gives out energy. To break a bond into neutrals or an ion pair, an electron usually has to excite the molecule first, which can take several eV more than the energy given. Only the breaks that are listed were calculated, and another, such as one within a ligand or the loss of H2 or HX, may need less.", "breaks": [{"parts": [{"species": "TiCl3", "name": "titanium trichloride", "spins": {"TiCl3": "doublet", "TiCl3⁺": "singlet", "TiCl3⁻": "triplet"}, "in_ωB97M-V_eV": {"adiabatic ionisation energy": 9.18, "adiabatic electron affinity": 2.18}}, {"species": "Cp", "name": "cyclopentadienyl radical", "spins": {"Cp": "doublet", "Cp⁺": "triplet", "Cp⁻": "singlet"}, "in_ωB97M-V_eV": {"adiabatic ionisation energy": 8.32, "adiabatic electron affinity": 1.78}}], "thresholds": [{"bond dissociation energy at 0 K": "TiCpCl3 → TiCl3 + Cp", "eV": {"ωB97M-V": 2.95, "PBE0-D3(BJ)": 3.09, "r²SCAN-D4": 3.21, "B2GP-PLYP-D3(BJ)": 3.52}, "agreement": "They agree on its sign, and span 0.57 eV (19% of ωB97M-V's).", "of_which_eV": {"zero-point": -0.22, "spin–orbit": 0.0}}, {"dissociative ionisation": "e⁻ + TiCpCl3 → TiCl3⁺ + Cp + 2 e⁻", "eV": {"ωB97M-V": 12.13, "PBE0-D3(BJ)": 12.06, "r²SCAN-D4": 11.88, "B2GP-PLYP-D3(BJ)": 12.28}, "agreement": "They agree on its sign, and span 0.40 eV (3% of ωB97M-V's).", "of_which_eV": {"zero-point": -0.2, "spin–orbit": 0.0}, "dissociation_energy_of_TiCpCl3⁺_into_these_in_ωB97M-V_eV": 2.8}, {"dissociative ionisation": "e⁻ + TiCpCl3 → TiCl3 + Cp⁺ + 2 e⁻", "eV": {"ωB97M-V": 11.27, "PBE0-D3(BJ)": 11.33, "r²SCAN-D4": 11.41, "B2GP-PLYP-D3(BJ)": 11.7}, "agreement": "They agree on its sign, and span 0.43 eV (4% of ωB97M-V's).", "of_which_eV": {"zero-point": -0.14, "spin–orbit": 0.0}, "dissociation_energy_of_TiCpCl3⁺_into_these_in_ωB97M-V_eV": 1.94}, {"dissociative attachment": "e⁻ + TiCpCl3 → TiCl3⁻ + Cp", "eV": {"ωB97M-V": 0.77, "PBE0-D3(BJ)": 1.05, "r²SCAN-D4": 1.37, "B2GP-PLYP-D3(BJ)": 1.52}, "agreement": "They agree on its sign, and span 0.75 eV (97% of ωB97M-V's).", "of_which_eV": {"zero-point": -0.25, "spin–orbit": 0.0}, "dissociation_energy_of_TiCpCl3⁻_into_these_in_ωB97M-V_eV": 3.18}, {"dissociative attachment": "e⁻ + TiCpCl3 → TiCl3 + Cp⁻", "eV": {"ωB97M-V": 1.17, "PBE0-D3(BJ)": 1.36, "r²SCAN-D4": 1.52, "B2GP-PLYP-D3(BJ)": 1.68}, "agreement": "They agree on its sign, and span 0.51 eV (44% of ωB97M-V's).", "of_which_eV": {"zero-point": -0.22, "spin–orbit": 0.0}, "dissociation_energy_of_TiCpCl3⁻_into_these_in_ωB97M-V_eV": 3.58}, {"ion pair": "e⁻ + TiCpCl3 → TiCl3⁻ + Cp⁺ + e⁻", "eV": {"ωB97M-V": 9.09, "PBE0-D3(BJ)": 9.3, "r²SCAN-D4": 9.57, "B2GP-PLYP-D3(BJ)": 9.71}, "agreement": "They agree on its sign, and span 0.62 eV (7% of ωB97M-V's).", "of_which_eV": {"zero-point": -0.17, "spin–orbit": 0.0}}]}, {"parts": [{"species": "TiCpCl2", "name": "dichloro(cyclopentadienyl)titanium", "spins": {"TiCpCl2": "doublet", "TiCpCl2⁺": "singlet", "TiCpCl2⁻": "triplet"}, "in_ωB97M-V_eV": {"adiabatic ionisation energy": 7.9, "adiabatic electron affinity": 1.56}}, {"species": "Cl", "name": "chlorine atom", "spins": {"Cl": "doublet", "Cl⁺": "triplet", "Cl⁻": "singlet"}, "in_ωB97M-V_eV": {"adiabatic ionisation energy": 12.99, "adiabatic electron affinity": 3.59}}], "thresholds": [{"bond dissociation energy at 0 K": "TiCpCl3 → TiCpCl2 + Cl", "eV": {"ωB97M-V": 3.39, "PBE0-D3(BJ)": 3.55, "r²SCAN-D4": 3.86, "B2GP-PLYP-D3(BJ)": 3.84}, "agreement": "They agree on its sign, and span 0.47 eV (14% of ωB97M-V's).", "of_which_eV": {"zero-point": -0.07, "spin–orbit": -0.04}}, {"dissociative ionisation": "e⁻ + TiCpCl3 → TiCpCl2⁺ + Cl + 2 e⁻", "eV": {"ωB97M-V": 11.29, "PBE0-D3(BJ)": 11.28, "r²SCAN-D4": 11.4, "B2GP-PLYP-D3(BJ)": 11.33}, "agreement": "They agree on its sign, and span 0.12 eV (1% of ωB97M-V's).", "of_which_eV": {"zero-point": -0.05, "spin–orbit": -0.04}, "dissociation_energy_of_TiCpCl3⁺_into_these_in_ωB97M-V_eV": 1.96}, {"dissociative ionisation": "e⁻ + TiCpCl3 → TiCpCl2 + Cl⁺ + 2 e⁻", "eV": {"ωB97M-V": 16.38, "PBE0-D3(BJ)": 16.52, "r²SCAN-D4": 16.89, "B2GP-PLYP-D3(BJ)": 16.73}, "agreement": "They agree on its sign, and span 0.51 eV (3% of ωB97M-V's).", "of_which_eV": {"zero-point": -0.07, "spin–orbit": -0.01}, "dissociation_energy_of_TiCpCl3⁺_into_these_in_ωB97M-V_eV": 7.05}, {"dissociative attachment": "e⁻ + TiCpCl3 → TiCpCl2⁻ + Cl", "eV": {"ωB97M-V": 1.84, "PBE0-D3(BJ)": 2.11, "r²SCAN-D4": 2.5, "B2GP-PLYP-D3(BJ)": 2.51}, "agreement": "They agree on its sign, and span 0.67 eV (36% of ωB97M-V's).", "of_which_eV": {"zero-point": -0.13, "spin–orbit": -0.04}, "dissociation_energy_of_TiCpCl3⁻_into_these_in_ωB97M-V_eV": 4.25}, {"dissociative attachment": "e⁻ + TiCpCl3 → TiCpCl2 + Cl⁻", "eV": {"ωB97M-V": -0.19, "PBE0-D3(BJ)": 0.03, "r²SCAN-D4": 0.29, "B2GP-PLYP-D3(BJ)": 0.33}, "agreement": "They disagree on its sign, and span 0.52 eV (274% of ωB97M-V's).", "of_which_eV": {"zero-point": -0.07, "spin–orbit": 0.0}, "dissociation_energy_of_TiCpCl3⁻_into_these_in_ωB97M-V_eV": 2.22}, {"ion pair": "e⁻ + TiCpCl3 → TiCpCl2⁺ + Cl⁻ + e⁻", "eV": {"ωB97M-V": 7.7, "PBE0-D3(BJ)": 7.76, "r²SCAN-D4": 7.83, "B2GP-PLYP-D3(BJ)": 7.82}, "agreement": "They agree on its sign, and span 0.13 eV (2% of ωB97M-V's).", "of_which_eV": {"zero-point": -0.05, "spin–orbit": 0.0}}]}], "notes": ["In ωB97M-V the lowest dissociative ionisation here is e⁻ + TiCpCl3 → TiCl3 + Cp⁺ + 2 e⁻, at 11.27 eV. Another is lower in PBE0-D3(BJ), r²SCAN-D4 and B2GP-PLYP-D3(BJ).", "In ωB97M-V the lowest dissociative attachment here is e⁻ + TiCpCl3 → TiCpCl2 + Cl⁻, at -0.19 eV. It's the lowest in the other methods too."]}, "structures": [{"species": "TiCpCl3", "spin": "singlet", "in_ωB97X-D3(BJ)": {"parts": [{"part": "Ti", "count": 1, "Hirshfeld_charge_e": 0.35}, {"part": "Cp", "count": 1, "distances_Å": {"Ti–C": [2.321, 2.322, 2.332, 2.334, 2.335]}, "Hirshfeld_charge_e": 0.17}, {"part": "Cl", "count": 3, "distances_Å": {"Ti–Cl": 2.208}, "Hirshfeld_charge_e": -0.17}], "angles_degrees": {"Cl–Ti–Cl": [103, 104], "Cl–Ti–Cp": [114, 115]}, "zero_point_energy_eV": 2.465, "atoms_Å": "Ti 0.000 0.000 0.000; C 0.797 1.786 1.277; C -0.049 2.306 0.269; C 0.552 2.038 -0.991; C 1.755 1.337 -0.760; C 1.901 1.166 0.643; H 0.599 1.799 2.347; H -1.016 2.784 0.426; H 0.124 2.277 -1.963; H 2.422 0.940 -1.522; H 2.698 0.613 1.139; Cl -0.742 -0.762 1.935; Cl -1.814 0.054 -1.259; Cl 1.173 -1.692 -0.800"}}, {"species": "TiCpCl3⁺", "spin": "doublet", "⟨S²⟩_in_ωB97M-V": 0.76, "starts_relaxed": {"by the learned potential": 24, "by DFT": 2}, "in_ωB97X-D3(BJ)": {"parts": [{"part": "Ti", "count": 1, "Hirshfeld_charge_e": 0.4, "Hirshfeld_spin": 0.04}, {"part": "Cp", "count": 1, "distances_Å": {"Ti–C": [2.42, 2.424, 2.425, 2.428, 2.475]}, "Hirshfeld_charge_e": 0.7, "Hirshfeld_spin": 0.74}, {"part": "Cl", "count": 1, "distances_Å": {"Ti–Cl": 2.156}, "Hirshfeld_charge_e": 0.0, "Hirshfeld_spin": 0.17}, {"part": "Cl", "count": 2, "distances_Å": {"Ti–Cl": 2.147}, "Hirshfeld_charge_e": -0.05, "Hirshfeld_spin": 0.03}], "angles_degrees": {"Cl–Ti–Cl": [105, 108], "Cl–Ti–Cp": [106, 115]}, "zero_point_energy_eV": 2.398, "atoms_Å": "Ti 0.000 0.000 0.000; C 0.066 -1.157 -2.133; C -1.120 -1.529 -1.512; C -0.772 -2.323 -0.359; C 0.664 -2.318 -0.217; C 1.188 -1.651 -1.318; H 0.165 -0.592 -3.062; H -2.133 -1.310 -1.852; H -1.473 -2.877 0.270; H 1.226 -2.793 0.588; H 2.245 -1.507 -1.549; Cl -1.368 -0.324 1.635; Cl -0.658 1.725 -1.095; Cl 1.902 0.554 0.828"}}, {"species": "TiCpCl3⁻", "spin": "doublet", "⟨S²⟩_in_ωB97M-V": 0.75, "starts_relaxed": {"by the learned potential": 24, "by DFT": 2}, "in_ωB97X-D3(BJ)": {"parts": [{"part": "Ti", "count": 1, "Hirshfeld_charge_e": 0.25, "Hirshfeld_spin": 0.86}, {"part": "Cp", "count": 1, "distances_Å": {"Ti–C": [2.327, 2.345, 2.346, 2.423, 2.423]}, "Hirshfeld_charge_e": -0.22, "Hirshfeld_spin": 0.04}, {"part": "Cl", "count": 3, "distances_Å": {"Ti–Cl": 2.339}, "Hirshfeld_charge_e": -0.34, "Hirshfeld_spin": 0.03}], "angles_degrees": {"Cl–Ti–Cl": [100, 101, 105], "Cl–Ti–Cp": [112, 124]}, "zero_point_energy_eV": 2.403, "atoms_Å": "Ti 0.000 0.000 0.000; C 0.475 -1.115 -2.007; C -0.867 -1.396 -1.647; C -0.840 -2.145 -0.444; C 0.522 -2.365 -0.089; C 1.330 -1.732 -1.049; H 0.801 -0.489 -2.839; H -1.758 -1.021 -2.150; H -1.706 -2.452 0.142; H 0.869 -2.852 0.822; H 2.415 -1.640 -1.017; Cl -0.257 -0.349 2.298; Cl -1.635 1.615 -0.378; Cl 1.929 1.308 -0.215"}}], "run_times": ["ωB97X-D3(BJ) relaxations of a neutral species, with its vibrations, and its single points in four functionals and with spin–orbit coupling, and its ions at that structure, its Hartree–Fock orbitals and its dipole in small fields, in PySCF, 2 runs (13 to 14 atoms): 1,344 to 1,569 s each on 8 vCPUs (AMD EPYC).", "search over the ions' shapes, conformers and spins, with the learned potential OrbMol-v2, 4 runs (4 to 14 atoms): 21 to 70 s each on 4 vCPUs (AMD EPYC).", "ωB97X-D3(BJ) relaxations of a cation, with its vibrations, and its single points in four functionals and with spin–orbit coupling, in PySCF, 2 runs (13 to 14 atoms): 755 to 2,271 s each on 8 vCPUs (AMD EPYC, Intel Xeon).", "ωB97X-D3(BJ) relaxations of an anion, with its vibrations, and its single points in four functionals and with spin–orbit coupling, in PySCF, 2 runs (13 to 14 atoms): 1,641 to 2,154 s each on 8 vCPUs (AMD EPYC, Intel Xeon).", "ωB97X-D3(BJ) relaxations of a neutral species, with its vibrations, and its single points in four functionals and with spin–orbit coupling, and its ions at that structure, its Hartree–Fock orbitals and its dipole in small fields, in PySCF, 3 runs (1 to 10 atoms): 20 to 705 s each on 4 vCPUs (AMD EPYC).", "ωB97X-D3(BJ) relaxations of a cation, with its vibrations, and its single points in four functionals and with spin–orbit coupling, in PySCF, 3 runs (1 to 10 atoms): 14 to 594 s each on 4 vCPUs (AMD EPYC).", "ωB97X-D3(BJ) relaxations of an anion, with its vibrations, and its single points in four functionals and with spin–orbit coupling, in PySCF, 3 runs (1 to 10 atoms): 13 to 838 s each on 4 vCPUs (AMD EPYC)."]}